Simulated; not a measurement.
{"fragment": "cyclo[CH2CH2CH2CH2CH2CH2CH2CH2]", "formula": "C8H16", "face": "Ru(0001)", "about": "Part of a network of reactions for the thermal atomic layer deposition of Ru on itself. The slab was cut from the crystal at rev-vdW-DF2's lattice (a = 2.711, c = 4.276 Å), and is 6.4 Å thick, with its lowest 50% of atoms held. In rev-vdW-DF2's tests of this slab with Cl, CO and an adatom, a finer k-mesh than the energies' moved an energy of adsorption by up to 0.01 eV (0.5%), a wider cell (where the site was the same) by 0.01 eV (0.6%), and more held layers by 0.07 eV (3.3%), where the percentages are of those energies' mean size.", "method": "Plane-wave PAW DFT. rev-vdW-DF2 made the structures and vibrations, from starts that learned potentials proposed, and r²SCAN+rVV10, optB88-vdW and RPBE are single points on those structures. optB88-vdW is close kin to rev-vdW-DF2, so their agreement shows little, and RPBE has no dispersion, so it binds large fragments too weakly. A star marks what is adsorbed. Each fragment is alone in its cell on a clean face, where a film that grows is crowded and rough. Energies are electronic, with no zero-point energy unless they say so. The slab is Ru64, with its lowest 32 atoms held, in a cell of 1.02 nm² by 25 Å, with a dipole correction. Its k-mesh is 2×2 shifted for structures and 3×3 shifted for energies, which are extrapolated from a Gaussian smearing of 0.2 eV. Each energy had a search for lower electronic states. rev-vdW-DF2's also tested for a magnet, and the other methods have spin only where it found one. Free molecules and solids were relaxed in rev-vdW-DF2 too, in cells and meshes of their own, and each method has one cutoff for them and the slab. Atoms count as bonded within 1.22 times the sum of their covalent radii plus 0.1 Å, and hollows of different stacking aren't told apart. Wavenumbers are with the slab held still, so by the reduced mass the stretch of a bond to one of its atoms is too low, by up to about half where that atom is much the lighter.", "search": "The learned potential PET-MAD relaxed 112 starts, which were made by docking it at random sites. It then tried 96 changes to the lowest. Another learned potential relaxed 144 more starts. DFT relaxed 4 of the proposed structures.", "known_errors": ["Against 9 binding energies of H, O and small molecules on Ru, Rh and Ir, derived from measurements, the mean absolute error was 0.33 eV (29% of the mean size) in rev-vdW-DF2, 0.49 (43%) in r²SCAN+rVV10, 0.33 (29%) in optB88-vdW and 0.29 (25%) in RPBE. In rev-vdW-DF2, all of them were too strong. RPBE's error is mostly that of NH₃ and two alkanes, which it binds too weakly or not at all. In rev-vdW-DF2, 7 differences between them of over 0.2 eV (0.61 on average) were 25% off, and 100% had the right sign. So rev-vdW-DF2 missed our pass mark (0.2 eV and 25%, with differences under 50% off and 85% right in sign). Trends between faces are barely tested. No measured case had a halogen, a precursor or a large ligand, or was on Mo or a compound.", "A random 75 early fragments were searched again, about three times as hard and from another seed. In rev-vdW-DF2 that found a state over 0.1 eV lower (3% of a mean formation energy) in 6 of them, by at most 0.8 eV. The larger ones among them had had about 50 to 65 starts on PET-MAD, where later ones have 112."], "adsorption_energy_eV": {"reaction": "cyclo[CH2CH2CH2CH2CH2CH2CH2CH2](g) → cyclo[CH2CH2CH2CH2CH2CH2CH2CH2]*", "rev-vdW-DF2": -0.86, "r²SCAN+rVV10": -1.12, "optB88-vdW": -0.95, "RPBE": 0.54, "range": "1.66 eV, 191% of their mean size (0.26 eV without RPBE)", "signs": "differ, but only by RPBE's"}, "formation_energy_eV": {"reaction": "8 CH4(g) → cyclo[CH2CH2CH2CH2CH2CH2CH2CH2]* + 8 H2(g)", "rev-vdW-DF2": 4.61, "r²SCAN+rVV10": 5.07, "optB88-vdW": 4.51, "RPBE": 7.34, "range": "2.83 eV, 53% of their mean size (0.56 eV without RPBE)", "signs": "agree"}, "desorption": {"about": "Whole, by detailed balance with an ideal gas, assuming that every collision sticks with no barrier, on 15 sites a nm². It may react sooner. The adsorbate's atoms vibrate harmonically on a rigid slab, with imaginary modes and those under 50 cm⁻¹ raised to that, which understates the entropy of what is loosely bound.", "°C": [200, 300, 400], "rev-vdW-DF2_zero_point_change_on_adsorbing_eV": -0.08, "free_energy_of_adsorption_at_10_Pa_eV": {"rev-vdW-DF2": [0.35, 0.6, 0.86], "r²SCAN+rVV10": [0.09, 0.34, 0.6], "optB88-vdW": [0.25, 0.51, 0.76]}, "log10_rate_constant_per_s": {"rev-vdW-DF2": [7.6, 9.2, 10.2], "r²SCAN+rVV10": [4.8, 6.9, 8.3], "optB88-vdW": [6.5, 8.3, 9.5], "range": [2.8, 2.3, 1.9]}, "unbound_at_this_structure_or_too_weakly_bound_for_a_rate_in": ["RPBE"]}, "in_rev-vdW-DF2": {"bonded": "no bond to the slab", "bonds_to_the_slab_Å": "none, and the nearest contact is 2.08 Å", "own_bonds_Å": {"C1–C4": 1.53, "C4–C7": 1.54, "C7–C10": 1.53, "C10–C13": 1.53, "C13–C16": 1.53, "C16–C19": 1.53, "C1–C22": 1.53, "C19–C22": 1.54}, "bader_charge_e": 0.03, "bader_charges_e": {"C1": 0.04, "C4": 0.04, "C7": 0.02, "C10": 0.04, "C13": 0.05, "C16": 0.04, "C19": 0.02, "C22": 0.04}, "work_function_eV": {"clean": 5.3, "with_it": 4.25}, "largest_move_of_a_slab_atom_Å": 0.03, "wavenumbers_cm-1": "40 43 55 74 79 95 144 221 222 254 303 321 353 467 474 517 699 752 766 791 793 823 852 931 951 956 964 1031 1035 1074 1079 1100 1115 1147 1149 1173 1217 1233 1242 1266 1280 1283 1302 1330 1333 1345 1346 1350 1356 1376 1404 1416 1419 1420 1426 1445 2547 2574 2605 2897 2898 2911 2912 2919 2932 2936 2941 2945 2949 2950 2955 2957", "poses_and_their_eV_above_it_on_the_structures_mesh": [["no bond to the slab", 0.0], ["no bond to the slab", 0.05]], "structure_Å": "C1 0.00 0.00 3.30; H2 0.00 -0.13 2.18; H3 -0.01 -1.03 3.69; C4 1.34 0.65 3.67; H5 1.42 0.73 4.77; H6 2.12 -0.06 3.36; C7 1.64 2.01 3.03; H8 2.69 2.06 2.73; H9 1.04 2.08 2.07; C10 1.34 3.27 3.87; H11 1.37 4.15 3.20; H12 2.17 3.40 4.58; C13 0.03 3.27 4.67; H14 0.03 2.42 5.37; H15 0.04 4.17 5.31; C16 -1.27 3.29 3.87; H17 -2.10 3.43 4.58; H18 -1.29 4.18 3.20; C19 -1.59 2.05 3.03; H20 -2.65 2.11 2.73; H21 -1.00 2.11 2.07; C22 -1.32 0.68 3.67; H23 -2.13 -0.02 3.35; H24 -1.41 0.76 4.77"}, "run_times": ["a search for a fragment's poses with the learned potential PET-MAD (88 atoms): 501 s on 16 vCPUs (Intel Xeon).", "relaxations with a learned potential, and not DFT (88 atoms): 34 s on one shared H100.", "rev-vdW-DF2 relaxation of a slab, 5 runs (64 to 88 atoms): 29 to 355 s each on 16 vCPUs (AMD EPYC, Intel Xeon).", "rev-vdW-DF2 single point on a slab, with a search for lower electronic states, 3 runs (64 to 88 atoms): 18 to 830 s each on 16 vCPUs (AMD EPYC, Intel Xeon).", "r²SCAN+rVV10 single point on a slab, with a search for lower electronic states, 2 runs (64 to 88 atoms): 115 to 212 s each on 16 vCPUs (AMD EPYC, Intel Xeon).", "optB88-vdW single point on a slab, with a search for lower electronic states, 2 runs (64 to 88 atoms): 35 to 53 s each on 16 vCPUs (AMD EPYC).", "RPBE single point on a slab, with a search for lower electronic states, 2 runs (64 to 88 atoms): 31 to 43 s each on 16 vCPUs (AMD EPYC).", "rev-vdW-DF2 force constants of an adsorbate by finite differences in the DFT code, 4 runs (88 atoms): 495 to 1,608 s each on 16 vCPUs (AMD EPYC, Intel Xeon)."]}